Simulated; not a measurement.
{"formula": "CaLaFeTaO6", "space_group": "Pc", "property": "dielectric response", "method": {"name": "r²SCAN+U (U = 2.5 eV on Fe) finite displacements for the vibrations and the Born charges, by forces and Berry phases, and HSE06 perturbation theory for the electronic permittivity, at 0 K, in its magnetic order", "program": "dft", "known_error": "In our tests of this method on magnetic insulators in which HSE06 gave a value, most of them with a U, the electronic permittivity was typically 5% from the measured one (12 crystals, whose mean errors reached 10%), and the static one typically 7% (15, many measured at room temperature, whose mean errors reached 21%)."}, "notes": ["Perturbation theory here doesn't take r²SCAN with spin, so the electronic permittivity is HSE06's, on the same structure.", "The indices and the reflectance, at normal incidence, hold well below the gap and above the vibrations, and the polarisability is by Clausius and Mossotti's relation. A single permittivity is a mean over directions, and the single index and the reflectance follow from the mean electronic permittivity. The principal indices are listed lowest first, and the birefringence is their spread.", "Tensors have x along a and y in the plane of a and b, and a Born tensor is that of the atom at its site's listed position, with a row for each direction of the field. An element's sites are numbered in the structure's order.", "The listed frequencies are harmonic, at Γ and transverse, with each degenerate set given once. Stability away from Γ wasn't calculated.", "The static permittivity is for a cell that keeps its shape, so it leaves out any part from a piezoelectric strain.", "The values leave out spin–orbit coupling.", "The remaining notes are on the crystal's structure and ground state.", "In our tests on oxides, the gap in r²SCAN with a U missed measured ones by 0.5 eV on average, and was about as often too wide as too narrow.", "r²SCAN+U can choose the wrong magnetic order, or give one to a crystal that really has none."], "caution": "The crystal's structure or ground state is in some doubt; see the notes after the results.", "values": {"static_permittivity": 24.6, "electronic_permittivity": 4.33, "ionic_permittivity": 20.3, "refractive_index": 2.08, "principal_refractive_indices": [2.065, 2.089, 2.09], "birefringence": 0.025, "reflectance_below_the_gap": 0.123, "electronic_polarisability_Å3_per_formula_unit": 15.8, "static_permittivity_tensor": [[23.2, 0, 0.5], [0, 22.4, 0], [0.5, 0, 28.4]], "electronic_permittivity_tensor": [[4.35, 0, 0.03], [0, 4.37, 0], [0.03, 0, 4.28]], "born_charges_e": [{"site": "Ca", "mean": 2.48, "tensor": [[2.53, 0.14, 0.08], [0.09, 2.5, 0.03], [-0.05, 0.12, 2.4]]}, {"site": "La", "mean": 4.28, "tensor": [[4.4, 0.31, 0.14], [0.34, 4.26, -0.03], [-0.13, 0.17, 4.17]]}, {"site": "Fe", "mean": 2.47, "tensor": [[2.28, 0.05, -0.04], [-0.14, 2.36, 0.04], [0.37, 0.09, 2.79]]}, {"site": "Ta", "mean": 6.42, "tensor": [[6.46, 0.18, 0.11], [0.19, 6.45, -0.11], [0.15, -0.1, 6.37]]}, {"site": "O1", "mean": -2.62, "tensor": [[-3.2, 0.68, -0.53], [0.71, -2.57, -0.07], [-0.59, -0.13, -2.08]]}, {"site": "O2", "mean": -2.54, "tensor": [[-3.07, 0.73, -0.04], [0.77, -2.5, 0.31], [-0.03, 0.23, -2.04]]}, {"site": "O3", "mean": -2.68, "tensor": [[-2.39, 0.86, -0.1], [0.84, -3.56, 0.71], [-0.07, 0.66, -2.11]]}, {"site": "O4", "mean": -2.58, "tensor": [[-1.9, 0.14, 0.37], [0.18, -2.12, 0.17], [0.36, 0.26, -3.73]]}, {"site": "O5", "mean": -2.67, "tensor": [[-2.62, 0.19, 0.48], [0.23, -1.7, 0.09], [0.4, 0.11, -3.69]]}, {"site": "O6", "mean": -2.56, "tensor": [[-2.49, 0.87, -0.48], [0.76, -3.12, 0.18], [-0.42, 0.11, -2.08]]}], "infrared_active_frequencies_cm-1": [76, 83, 103, 125, 129, 135, 136, 141, 144, 151, 156, 157, 160, 180, 190, 199, 206, 210, 219, 220, 223, 225, 230, 233, 249, 253, 259, 261, 280, 284, 290, 299, 306, 314, 328, 333, 358, 384, 387, 410, 423, 430, 430, 445, 480, 517, 525, 527, 541, 544, 545, 551, 564, 566, 678, 750, 765], "permittivity_that_each_adds": [0.0, 0.08, 0.0, 1.04, 0.06, 0.82, 0.02, 1.15, 0.3, 1.44, 0.39, 0.54, 0.79, 0.16, 0.52, 0.05, 0.31, 1.08, 0.09, 1.66, 0.0, 0.66, 0.08, 1.02, 0.04, 0.01, 0.32, 1.1, 1.05, 0.19, 0.75, 0.95, 0.01, 0.17, 0.59, 1.48, 0.01, 0.13, 0.0, 0.04, 0.0, 0.02, 0.0, 0.03, 0.01, 0.01, 0.38, 0.04, 0.02, 0.21, 0.01, 0.29, 0.15, 0.01, 0.0, 0.0, 0.0], "other_optical_frequencies_cm-1": [], "highest_polar_longitudinal_frequency_cm-1": 765}, "structure": {"cell": {"a": 5.588, "b": 5.774, "c": 9.545, "beta": 125.11}, "sites": [["Ca", "2a", 0, 0.1927, 0], ["La", "2a", 0.469, 0.3012, 0.4962], ["Fe", "2a", 0.2345, 0.2504, 0.7487], ["Ta", "2a", 0.7323, 0.2462, 0.2466], ["O", "2a", 0.0659, 0.0559, 0.2953], ["O", "2a", 0.3962, 0.4349, 0.1995], ["O", "2a", 0.4934, 0.0354, 0.6987], ["O", "2a", 0.5884, 0.2763, 0.0026], ["O", "2a", 0.8873, 0.2175, 0.4938], ["O", "2a", 0.9688, 0.4657, 0.7997]], "relaxed_in": "r²SCAN+U (U = 2.5 eV on Fe)", "starting_structure": "a calculated one from the Materials Project"}, "ground_state": {"method": "r²SCAN+U", "program": "dft", "energy_above_hull_meV_per_atom": 0, "magnetic_order": "antiferromagnetic"}, "notes_on_the_results": {"notes": ["Of the 20.3 that the ions add to the mean permittivity, 1.66 comes from the vibration at 220 cm⁻¹ (kinetic energy 43% O, 42% Fe and 11% Ca). The lowest vibration that adds 0.1 or more is at 125 cm⁻¹ (30% Ta, 25% La, 21% O and 15% Fe), and adds 1.04. The polar vibrations' mean frequency, weighted by what each adds and taken over inverse squares, is 196 cm⁻¹.", "The lowest optical vibration's kinetic energy is 46% La and 42% Ta, and the highest one's 100% O.", "For comparison, the crystal was relaxed again and calculated wholly in PBEsol, with a U of 3.5 eV on Fe. Its volume there is 1.5% smaller. Its gap on the k-mesh is then 2.37 eV. That gives a mean electronic permittivity of 5.11 and a static one of 26.0, with the lowest vibration at 75 cm⁻¹. That relaxation, and any run in PBEsol with phonons or Berry phases, count in this record's times, but not in its values.", "The remaining notes are on the crystal's structure and ground state.", "The lowest calculated mixture of competing phases rests on the fitted energy of Fe, with which that metal's compounds are usually off by 0.1 eV for each of its atoms, and seldom by over 0.3. Alloys and other metal-rich compounds of Fe are left out in r²SCAN+U, and one of them might lower the mixture."]}, "run_times": {"this_property": ["r²SCAN+U finite-difference Γ-point phonons with their ground state (40 atoms, 32 k-points, spin-polarised): 5.0 h on 16 vCPUs (AMD EPYC).", "r²SCAN+U single point with Berry-phase polarisation, 43 runs (40 atoms, 45 k-points, spin-polarised): 4.3 to 11 min each on 16 vCPUs, summing to 4.9 h.", "r²SCAN+U single point with Berry-phase polarisation, 18 runs (40 atoms, 45 k-points, spin-polarised): 37 to 40 s each on one H100 GPU, summing to 11 min.", "HSE06 single point (40 atoms, 12 k-points, spin-polarised): 12 min on 16 vCPUs (AMD EPYC).", "HSE06 DFPT permittivity and Born charges with their ground state (40 atoms, 12 k-points, spin-polarised): 58 min on 32 vCPUs (AMD EPYC).", "PBEsol+U single point, 3 runs (40 atoms, spin-polarised): from 49 s (16 k-points) to 7.4 min (80 k-points) on 4 vCPUs (Intel Xeon), summing to 9.1 min.", "PBEsol+U search for the lowest filling of the orbitals (40 atoms, 9 k-points, spin-polarised, light settings): 3.7 min on 4 vCPUs (AMD EPYC 9R45).", "PBEsol+U relaxation (40 atoms, 16 k-points, spin-polarised, 6 steps): 69 s on 4 vCPUs (AMD EPYC).", "PBEsol+U single point with band energies, 2 runs (40 atoms, 80 k-points, spin-polarised): 2.3 min (bands at 10 k-points) and 5.9 min (bands at 62 k-points) on 4 vCPUs (AMD EPYC 9R45).", "PBEsol+U single point with band energies (40 atoms, 80 k-points, bands at 49 k-points, spin-polarised): 2.4 min on 16 vCPUs (Intel Xeon).", "PBEsol+U DFPT Γ-point phonons, permittivity and Born charges with their ground state (40 atoms, 32 k-points, 128-point k-mesh for the field's response in a reduced basis, spin-polarised): 2.7 h on 32 vCPUs (AMD EPYC).", "Together these used 281 vCPU-hours and 11 min of an H100."]}}